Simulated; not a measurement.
{"subject": "Diffusion of Zr along the coincidence interface of Mo(110) with β-Si3N4(0001)", "series": ["Solutes and the host's own atoms diffusing along the coincidence interface of Mo(110) with β-Si3N4(0001), in which the moving element changes", "Diffusion of Zr along interfaces of Mo (bcc), in which the liner or cap changes"], "method": "Plane-wave PAW r²SCAN, at a cutoff of 510 eV, with no spin–orbit coupling, zero-point energy, tunnelling or entropy. The periodic cell has 202 sites and one defect, 7.7 Å from its images. Its size is fixed, as are the atoms at its second interface, 13.0 Å away through the Mo and 12.1 Å on the other side. The perfect crystal's cell has 128 sites, and meshes that are about as dense. A learned potential proposed the defect's forms and the hops between them, some of several atoms at once, from 4.5 Å into the Mo, where heights are negative, to 1.0 Å beyond the interface. The guest wasn't tried on the sites of the Si3N4 or inside that, where it may lie lower. An optimiser of ours then relaxed on r²SCAN's forces the forms that might be lowest, and the forms and saddles of the lowest routes, aiming at 0.03 eV/Å, on 3 k-points and with a Gaussian smearing of 0.25 eV. Those runs had no spin. It passed by those of the host's hops that the potential, corrected by the case's DFT results, put about 0.3 eV or more under their route's top. For some lesser hop it found only a path that stays under the route's top, and no saddle. Hops in which atoms pass from site to site in a ring round the cell were left out. Each relaxed hop was traced from end to end, in steps that move no atom by more than about 1 Å, so a short one may have no points but its ends and its top. No frequencies were calculated. Each energy is a single point on 24 k-points, with a search for lower electronic states, extrapolated from a smearing of 0.15 eV. There the program solves a few k-points and interpolates to the rest, and the search's trials take a coarser mesh. The other methods are such single points on r²SCAN's deciding structures, on 24 k-points, scaled to their own volume of Mo: PBEsol (480 eV, lengths × 0.9932) and RPBE (480 eV, lengths × 1.008). Lengths, charges and moments are r²SCAN's. A route is a chain of hops that carries Zr on without end, at least partly along the named direction, and its migration barrier is its highest point over that defect's lowest form. A guest and its vacancy or extra atom travel together, within about half the cell's width, so routes on which they part are left out. Each activation energy counts from the lowest state in its own cell, so where the interface binds the mover it can have a higher one than the crystal and still carry more. An activation energy adds the cost of forming that defect from the lowest state of Zr in the same cell, with the host's atoms taken from or given to the perfect crystal.", "known_errors": "In random cases without a gap, a second search, twice as hard and on another potential, changed the easiest direction's value by 0.03 eV on average (2% of the mean value), and by over 0.1 eV in 4 of 32, and the other direction's by 0.02 eV on average (1% of the mean value), and by over 0.1 eV in 3 of 32. In tests, mostly of metals' grain boundaries, a new search in a cell of about twice the area changed the easiest direction's value by 0.15 eV on average (8% of the mean value), and by over 0.1 eV in 7 of 12, and the other direction's by 0.13 eV on average (6% of the mean value), and by over 0.1 eV in 3 of 11. One ordered boundary or interface at 0 K isn't a real one, which is more disordered and has many routes.", "lab_check": "This sort missed its lab check, of activation energies along wires' interfaces. Differences between liners or caps were off by 0.39 eV, or 128% of their measured size. Real liners and caps are often amorphous, and ours are crystals.", "clean_interface": {"method": "r²SCAN", "surface_cells_of_wire_and_partner": [15, 2], "angle_between_their_shortest_lattice_vectors_deg": 19.5, "wire_strain_percent": 0, "partner_principal_strains_percent": [3.6, 1.5], "wire_thickness_A": 13.0, "partner_thickness_A": 12.1, "wire_atoms_in_a_full_layer": 15, "wire_atoms_added_at_the_interface": 0, "wires_outer_layers": [{"atoms": 15, "spacing_from_the_partners_first_layer_A": 1.93}], "pairs_across_the_interface": {"Mo-N": {"shortest_A": 2.11, "within_2.7_A": {"pairs_per_nm2": 15.2, "mean_A": 2.3}}, "Mo-Si": {"shortest_A": 2.39, "within_3.18_A": {"pairs_per_nm2": 18.0, "mean_A": 2.68}}}, "work_of_parting_one_layer_within_the_wire_J_m2": 5.85, "found_by": "learned potentials' searches over translations and the number of the wire's atoms, with the lowest forms relaxed in r²SCAN. The orientation and termination were chosen, and the interface was kept sharp."}, "doubts": ["Some of these results are doubtful; see the notes after them."], "in_the_perfect_crystal": [{"defect": "Zr on a site", "searched": {"PET-MAD": {"starts": 5, "forms": 1}, "r²SCAN": {"forms": 1}}, "forms": [{"form": "A", "Zr": {"neighbours_A": {"Mo": [2.78, 2.78, 2.78, 2.78, 2.78, 2.78, 2.78, 2.78, 3.17, 3.17, 3.17, 3.17, 3.17, 3.17]}, "next_atom_beyond_those_A": 4.46, "Voronoi_volume_A3": 16.4, "from_the_nearest_Mo_site_A": 0.0, "Bader_charge_e": 1.2}, "over_the_lowest_form_eV": {"r²SCAN": 0.0}}], "lowest_form_over_the_lowest_state_of_Zr_here_eV": {"r²SCAN": 0.0, "PBEsol": 0.0, "RPBE": 0.0}}, {"defect": "Zr in place of Mo, with one Mo vacancy", "searched": {"PET-MAD": {"starts": 25, "forms": 6, "paths": 12}, "r²SCAN": {"forms": 2, "paths": 2}}, "forms": [{"form": "A", "Zr": {"neighbours_A": {"Mo": [2.75, 2.75, 2.75, 2.84, 2.84, 2.84, 2.96, 3.08, 3.08, 3.08, 3.27, 3.27, 3.27]}, "next_atom_beyond_those_A": 4.24, "Voronoi_volume_A3": 18.7, "from_the_nearest_Mo_site_A": 0.23, "Bader_charge_e": 1.25}, "emptiest_Mo_site_before_it_was_emptied": {"neighbours_A": {"Mo": [2.73, 2.73, 2.73, 2.73, 2.73, 2.73, 2.73, 2.73, 3.15, 3.15, 3.15, 3.15, 3.15, 3.15]}, "next_atom_beyond_those_A": 4.46, "Voronoi_volume_A3": 15.6}, "nearest_atom_to_that_site_now_A": 2.5, "Zr_to_that_A": 2.5, "over_the_lowest_form_eV": {"r²SCAN": 0.0}}, {"form": "B", "Zr": {"neighbours_A": {"Mo": [2.78, 2.78, 2.78, 2.78, 2.78, 2.78, 2.79, 2.79, 3.16, 3.16, 3.16, 3.16, 3.18, 3.18]}, "next_atom_beyond_those_A": 4.45, "Voronoi_volume_A3": 16.4, "from_the_nearest_Mo_site_A": 0.02, "Bader_charge_e": 1.2}, "emptiest_Mo_site_before_it_was_emptied": {"neighbours_A": {"Mo": [2.73, 2.73, 2.73, 2.73, 2.73, 2.73, 2.73, 2.73, 3.15, 3.15, 3.15, 3.15, 3.15, 3.15]}, "next_atom_beyond_those_A": 4.46, "Voronoi_volume_A3": 15.6}, "nearest_atom_to_that_site_now_A": 2.68, "Zr_to_that_A": 4.44, "over_the_lowest_form_eV": {"r²SCAN": 0.21}}], "lowest_form_over_the_lowest_state_of_Zr_here_eV": {"r²SCAN": 2.87, "PBEsol": 2.82, "RPBE": 2.6}, "main_hops": [{"hop": 1, "between_forms": ["A", "A"], "atoms_that_move_A": [["Zr", 2.28]], "Zr_at_the_top": {"neighbours_A": {"Mo": [2.74, 2.74, 2.74, 2.74, 2.74, 2.74]}, "next_atom_beyond_those_A": 3.4, "Voronoi_volume_A3": 20.4, "Bader_charge_e": 1.22}, "top_over_its_two_ends_eV": {"r²SCAN": [0.74, 0.74]}, "top_over_the_lowest_form_eV": {"r²SCAN": 0.74}}, {"hop": 2, "between_forms": ["A", "B"], "atoms_that_move_A": [["Mo", 2.65]], "Mo_at_the_top": {"neighbours_A": {"Mo": [2.64, 2.67, 2.67, 2.72, 2.72, 2.75, 3.17, 3.17], "Zr": [3.13]}, "next_atom_beyond_those_A": 3.62, "Voronoi_volume_A3": 19.3, "Bader_charge_e": 0.05}, "top_over_its_two_ends_eV": {"r²SCAN": [1.47, 1.26]}, "top_over_the_lowest_form_eV": {"r²SCAN": 1.47}}], "lowest_route_in_any_direction": {"hops_in_a_repeat": 7, "repeat_A": 2.74, "highest_hop": 2, "migration_barrier_eV": {"r²SCAN": 1.47, "PBEsol": 1.35, "RPBE": 1.3}}}, {"defect": "Zr as an interstitial, or on a site beside an interstitial Mo atom", "not_calculated": "The learned potential put this defect's forms, and any routes that it found, over 1 eV above another's."}], "at_the_interface": [{"defect": "Zr on a site", "searched": {"PET-MAD": {"starts": 46, "forms": 30}, "r²SCAN": {"forms": 2}}, "forms": [{"form": "A", "Zr": {"height_A": -0.46, "neighbours_A": {"N": [2.19]}, "next_atom_beyond_those_A": 2.64, "Voronoi_volume_A3": 16.6, "from_the_nearest_Mo_site_A": 0.34, "Bader_charge_e": 1.54}, "over_the_lowest_form_eV": {"r²SCAN": 0.0}}, {"form": "B", "Zr": {"height_A": -0.57, "neighbours_A": {"N": [2.4, 2.99], "Mo": [2.76, 2.81, 2.82, 2.91, 3.06, 3.06], "Si": [3.03]}, "next_atom_beyond_those_A": 3.23, "Voronoi_volume_A3": 17.8, "from_the_nearest_Mo_site_A": 0.38, "Bader_charge_e": 1.43}, "over_the_lowest_form_eV": {"r²SCAN": 0.12}}], "lowest_form_over_the_lowest_state_of_Zr_here_eV": {"r²SCAN": 0.0, "PBEsol": 0.0, "RPBE": 0.0}}, {"defect": "Zr in place of Mo, with one Mo vacancy", "searched": {"PET-MAD": {"starts": 330, "forms": 333, "paths": 624}, "r²SCAN": {"forms": 63, "paths": 47, "further_tops_looked_at": 16}}, "forms": [{"form": "A", "Zr": {"height_A": -0.4, "neighbours_A": {"N": [2.25, 2.5, 2.62], "Mo": [2.81, 2.82]}, "next_atom_beyond_those_A": 2.98, "Voronoi_volume_A3": 17.4, "from_the_nearest_Mo_site_A": 0.48, "Bader_charge_e": 1.62}, "emptiest_Mo_site_before_it_was_emptied": {"height_A": -0.87, "neighbours_A": {"N": [2.23, 2.56], "Si": [2.61, 2.66], "Mo": [2.72, 2.78, 2.8, 2.81, 2.84, 2.94]}, "next_atom_beyond_those_A": 3.13, "Voronoi_volume_A3": 14.8}, "nearest_atom_to_that_site_now_A": 2.11, "Zr_to_that_A": 2.6, "over_the_lowest_form_eV": {"r²SCAN": 0.0}}, {"form": "B", "Zr": {"height_A": -0.73, "neighbours_A": {"N": [2.18, 2.23]}, "next_atom_beyond_those_A": 2.64, "Voronoi_volume_A3": 15.8, "from_the_nearest_Mo_site_A": 0.17, "Bader_charge_e": 1.64}, "emptiest_Mo_site_before_it_was_emptied": {"height_A": -0.87, "neighbours_A": {"N": [2.23, 2.56], "Si": [2.61, 2.66], "Mo": [2.72, 2.78, 2.8, 2.81, 2.84, 2.94]}, "next_atom_beyond_those_A": 3.13, "Voronoi_volume_A3": 14.8}, "nearest_atom_to_that_site_now_A": 2.12, "Zr_to_that_A": 2.71, "over_the_lowest_form_eV": {"r²SCAN": 0.36}}, {"form": "C", "Zr": {"height_A": -0.85, "neighbours_A": {"N": [2.3]}, "next_atom_beyond_those_A": 2.79, "Voronoi_volume_A3": 17.7, "from_the_nearest_Mo_site_A": 0.11, "Bader_charge_e": 1.34}, "emptiest_Mo_site_before_it_was_emptied": {"height_A": -0.99, "neighbours_A": {"N": [2.23], "Si": [2.42], "Mo": [2.65, 2.67, 2.67, 2.7, 2.76, 2.8]}, "next_atom_beyond_those_A": 3.11, "Voronoi_volume_A3": 15.1}, "nearest_atom_to_that_site_now_A": 2.11, "Zr_to_that_A": 3.11, "over_the_lowest_form_eV": {"r²SCAN": 2.13}}, {"form": "D", "Zr": {"height_A": -0.78, "neighbours_A": {"N": [2.17]}, "next_atom_beyond_those_A": 2.79, "Voronoi_volume_A3": 18.9, "from_the_nearest_Mo_site_A": 0.25, "Bader_charge_e": 1.39}, "emptiest_Mo_site_before_it_was_emptied": {"height_A": -0.95, "neighbours_A": {"N": [2.4], "Si": [2.65], "Mo": [2.65, 2.69, 2.69, 2.7, 2.73, 2.83]}, "next_atom_beyond_those_A": 3.11, "Voronoi_volume_A3": 15.8}, "nearest_atom_to_that_site_now_A": 2.52, "Zr_to_that_A": 2.99, "over_the_lowest_form_eV": {"r²SCAN": 2.55}}, {"form": "E", "Zr": {"height_A": -0.77, "neighbours_A": {"N": [2.2, 2.27]}, "next_atom_beyond_those_A": 2.61, "Voronoi_volume_A3": 14.9, "from_the_nearest_Mo_site_A": 0.08, "Bader_charge_e": 1.52}, "emptiest_Mo_site_before_it_was_emptied": {"height_A": -3.15, "neighbours_A": {"Mo": [2.54, 2.71, 2.71, 2.73, 2.75, 2.75, 2.76, 2.78, 3.13, 3.16, 3.16, 3.22, 3.23, 3.24]}, "next_atom_beyond_those_A": 4.12, "Voronoi_volume_A3": 15.6}, "nearest_atom_to_that_site_now_A": 1.41, "Zr_to_that_A": 3.22, "host_atoms_well_off_their_sites": 1, "over_the_lowest_form_eV": {"r²SCAN": 2.69}}], "main_hops": [{"hop": 1, "between_forms": ["C", "D"], "atoms_that_move_A": [["Zr", 2.98], ["Si", 0.87]], "Zr_at_the_top": {"height_A": 0.23, "neighbours_A": {"N": [2.15, 2.29]}, "next_atom_beyond_those_A": 2.69, "Voronoi_volume_A3": 18.4, "Bader_charge_e": 1.68}, "top_over_its_two_ends_eV": {"r²SCAN": [1.31, 0.89]}, "top_over_the_lowest_form_eV": {"r²SCAN": 3.44}}, {"hop": 2, "between_forms": ["B", "E"], "atoms_that_move_A": [["Mo", 2.81], ["Mo", 1.29]], "Mo_at_the_top": {"height_A": -1.84, "neighbours_A": {"Mo": [2.48, 2.49, 2.62, 2.67, 2.85], "Zr": [2.86], "N": [2.88], "Si": [3.09]}, "next_atom_beyond_those_A": 3.13, "Voronoi_volume_A3": 17.5, "Bader_charge_e": 0.02}, "top_over_its_two_ends_eV": {"r²SCAN": [3.45, 1.12]}, "top_over_the_lowest_form_eV": {"r²SCAN": 3.8}}], "lowest_route_along_[-111]": {"hops_in_a_repeat": 44, "repeat_A": {"[-111]": 13.64, "[1-12]": 15.44}, "highest_hop": 2, "migration_barrier_eV": {"r²SCAN": 3.8, "PBEsol": 3.78, "RPBE": 3.43}}, "lowest_route_along_[1-12]": {"hops_in_a_repeat": 44, "repeat_A": {"[-111]": 13.64, "[1-12]": 15.44}, "highest_hop": 2, "migration_barrier_eV": {"r²SCAN": 3.8, "PBEsol": 3.78, "RPBE": 3.43}}}, {"defect": "Zr as an interstitial, or on a site beside an interstitial Mo atom", "searched": {"PET-MAD": {"starts": 310, "forms": 120, "paths": 586}, "r²SCAN": {"forms": 34, "paths": 22, "further_tops_looked_at": 21}}, "forms": [{"form": "A", "Zr": {"height_A": 1.38, "neighbours_A": {"N": [2.27, 2.3, 2.38, 2.59, 2.61, 2.7], "Si": [2.83]}, "next_atom_beyond_those_A": 2.86, "Voronoi_volume_A3": 14.7, "from_the_nearest_Mo_site_A": 2.83, "Bader_charge_e": 1.76}, "over_the_lowest_form_eV": {"r²SCAN": 0.0}}, {"form": "B", "Zr": {"height_A": 0.51, "neighbours_A": {"N": [2.17, 2.22, 2.27], "Mo": [2.45, 2.55], "Si": [2.54]}, "next_atom_beyond_those_A": 2.78, "Voronoi_volume_A3": 13.4, "from_the_nearest_Mo_site_A": 1.91, "Bader_charge_e": 1.5}, "over_the_lowest_form_eV": {"r²SCAN": 3.93}}, {"form": "C", "Zr": {"height_A": -0.86, "neighbours_A": {"N": [2.12]}, "next_atom_beyond_those_A": 2.68, "Voronoi_volume_A3": 16.4, "from_the_nearest_Mo_site_A": 0.2, "Bader_charge_e": 1.42}, "Mo_atom_farthest_off_a_site": {"height_A": 0.13, "neighbours_A": {"N": [2.06, 2.27], "Mo": [2.27, 2.42, 2.5, 2.7], "Si": [2.59]}, "next_atom_beyond_those_A": 3.18, "Voronoi_volume_A3": 13.3, "from_the_nearest_Mo_site_A": 1.62}, "Zr_to_that_A": 4.77, "host_atoms_well_off_their_sites": 1, "over_the_lowest_form_eV": {"r²SCAN": 3.97}}, {"form": "D", "Zr": {"height_A": -0.96, "neighbours_A": {"Si": [2.54], "N": [2.56], "Mo": [2.67, 2.69, 2.86, 2.89, 2.89, 2.95, 3.07, 3.09, 3.13]}, "next_atom_beyond_those_A": 3.37, "Voronoi_volume_A3": 17.1, "from_the_nearest_Mo_site_A": 0.19, "Bader_charge_e": 1.27}, "Mo_atom_farthest_off_a_site": {"height_A": 0.47, "neighbours_A": {"N": [2.18, 2.23, 2.33, 2.68], "Mo": [2.31, 2.52], "Si": [2.43, 2.6]}, "next_atom_beyond_those_A": 2.82, "Voronoi_volume_A3": 12.5, "from_the_nearest_Mo_site_A": 1.72}, "Zr_to_that_A": 4.16, "host_atoms_well_off_their_sites": 1, "over_the_lowest_form_eV": {"r²SCAN": 4.61}}], "main_hops": [{"hop": 1, "between_forms": ["D", "B"], "atoms_that_move_A": [["Zr", 4.11], ["Mo", 2.76], ["Mo", 2.7]], "Zr_at_the_top": {"height_A": -0.74, "neighbours_A": {"N": [2.06]}, "next_atom_beyond_those_A": 2.76, "Voronoi_volume_A3": 18.3, "Bader_charge_e": 1.49}, "top_over_its_two_ends_eV": {"r²SCAN": [0.99, 1.67]}, "top_over_the_lowest_form_eV": {"r²SCAN": 5.6}}, {"hop": 2, "between_forms": ["C", "B"], "atoms_that_move_A": [["Zr", 3.01], ["Mo", 2.69], ["Mo", 1.65]], "Zr_at_the_top": {"height_A": -0.52, "neighbours_A": {"N": [2.03]}, "next_atom_beyond_those_A": 2.5, "Voronoi_volume_A3": 15.7, "Bader_charge_e": 1.16}, "top_over_its_two_ends_eV": {"r²SCAN": [2.6, 2.64]}, "top_over_the_lowest_form_eV": {"r²SCAN": 6.57}}], "lowest_route_along_[-111]": {"hops_in_a_repeat": 10, "repeat_A": {"[-111]": 13.64, "[1-12]": 0.0}, "highest_hop": 2, "migration_barrier_eV": {"r²SCAN": 6.57, "PBEsol": 6.99, "RPBE": 6.02}}, "lowest_route_along_[1-12]": {"hops_in_a_repeat": 4, "repeat_A": {"[-111]": 0.0, "[1-12]": 7.72}, "highest_hop": 1, "migration_barrier_eV": {"r²SCAN": 5.6, "PBEsol": 5.92, "RPBE": 5.09}}}], "result": {"in the perfect crystal": {"carried_in_r²SCAN_by": "Zr in place of Mo, with one Mo vacancy", "activation_energy_eV": {"r²SCAN": 4.34, "PBEsol": 4.18, "RPBE": 3.9}}, "along [-111]": {"carried_in_r²SCAN_by": "Zr in place of Mo, with one Mo vacancy", "activation_energy_eV": {"r²SCAN": 4.47, "PBEsol": 4.59, "RPBE": 4.02}}, "along [1-12]": {"carried_in_r²SCAN_by": "Zr in place of Mo, with one Mo vacancy", "activation_energy_eV": {"r²SCAN": 4.47, "PBEsol": 4.59, "RPBE": 4.02}}, "segregation_energy_eV_negative_if_bound": {"r²SCAN": -1.66, "PBEsol": -1.58, "RPBE": -1.48}, "easiest_top_over_the_lowest_state_in_the_perfect_crystal_eV": {"r²SCAN": 2.81, "PBEsol": 3.01, "RPBE": 2.54}, "easiest_direction_less_the_perfect_crystal_eV": {"r²SCAN": 0.13, "PBEsol": 0.41, "RPBE": 0.12}, "agreement": "The methods agree on the sign. In r²SCAN, PBEsol and RPBE the activation energy is higher along the interface. They span 0.29 eV, or 71% of the largest.", "with_the_segregation_energy_counted": {"about": "That difference plus the segregation energy is the change in the activation energy of the flux of Zr, while it's dilute and in equilibrium with the perfect crystal. A strongly bound one soon fills its sites, and then gains less.", "easiest_direction_less_the_perfect_crystal_eV": {"r²SCAN": -1.53, "PBEsol": -1.17, "RPBE": -1.36}, "agreement": "The methods agree on the sign. In r²SCAN, PBEsol and RPBE that flux has a lower activation energy along the interface. They span 0.36 eV, or 24% of the largest."}, "log10_rates": {"about": "The common logarithm of (kT/h) exp(−E/kT), per second, with that activation energy as E. The prefactor is assumed, and entropies and correlation are left out, so it may be off by a few powers of ten.", "at_100_C": {"easiest direction": {"r²SCAN": -47.5, "PBEsol": -49.1, "RPBE": -41.4, "spread": 7.7}, "perfect crystal": {"r²SCAN": -45.7, "PBEsol": -43.6, "RPBE": -39.8, "spread": 5.9}}, "at_400_C": {"easiest direction": {"r²SCAN": -20.3, "PBEsol": -21.2, "RPBE": -17.0, "spread": 4.2}, "perfect crystal": {"r²SCAN": -19.3, "PBEsol": -18.1, "RPBE": -16.1, "spread": 3.2}}}}, "structures": {"of": "Zr in place of Mo, with one Mo vacancy, at the interface, relaxed in r²SCAN", "cell_A": [[0.0, 7.7175, 0.0], [-13.6428, 0.0, 0.0], [-1.589, -1.1952, 25.0863]], "interface_at_z_A": 12.54, "symbols": "Si Si Si N N N N Si Si Si N N N N Si Si Si N N N N Si Si Si N N N N Mo Mo Mo Mo Mo Mo Mo Mo Mo Mo Mo Mo Mo Mo Mo Si Si Si N N N N Si Si Si N N N N Si Si Si N N N N Si Si Si N N N N Si Si Si N N N N Si Si Si N N N N Si Si Si N N N N Si Si Si N N N N Si Si Si N N N N Si Si Si N N N N Si Si Si N N N N Si Si Si N N N N Mo Mo Mo Mo Mo Mo Mo Mo Mo Mo Mo Mo Mo Mo Mo Mo Mo Mo Mo Mo Mo Mo Mo Mo Mo Mo Mo Mo Mo Mo Mo Mo Mo Mo Mo Mo Mo Mo Mo Mo Mo Mo Mo Mo Mo Mo Mo Mo Mo Mo Mo Mo Mo Mo Mo Mo Mo Mo Mo Mo Mo Mo Mo Mo Mo Mo Mo Mo Mo Mo Mo Mo Mo Zr", "lowest_form_A": [[9.63, -4.1, 22.18], [-1.19, -5.26, 22.12], [12.06, -2.25, 22.22], [11.38, -3.87, 22.22], [2.11, -6.22, 22.03], [4.59, -2.75, 22.1], [0.18, -2.31, 22.12], [2.8, -7.81, 22.19], [5.65, -1.38, 22.23], [5.24, -6.07, 22.21], [4.56, -7.69, 22.33], [8.88, -2.52, 22.06], [11.42, -6.69, 22.07], [7.01, -6.26, 22.09], [4.11, -3.5, 23.59], [1.15, -2.23, 23.54], [1.59, -5.35, 23.43], [2.31, -3.69, 23.6], [11.53, -1.48, 23.74], [9.19, -5.05, 23.57], [-0.11, -5.2, 23.43], [10.86, -7.47, 23.51], [8.02, -6.38, 23.5], [8.47, -1.66, 23.51], [9.13, -7.75, 23.43], [4.64, -5.18, 23.58], [2.15, -8.51, 23.64], [6.74, -1.38, 23.62], [0.75, -1.39, 0.42], [13.55, -6.65, 0.54], [12.49, -4.07, 0.39], [3.42, -1.67, 0.67], [2.6, -6.6, 0.42], [1.51, -4.14, 0.4], [6.21, -1.46, 0.73], [5.22, -6.84, 0.3], [4.5, -4.03, 0.4], [8.9, -1.39, 0.49], [7.96, -6.63, 0.38], [7.21, -4.07, 0.36], [11.67, -1.36, 0.4], [10.69, -6.55, 0.6], [9.84, -3.82, 0.47], [9.65, -4.02, 13.38], [-0.61, -4.43, 13.57], [12.02, -2.05, 13.5], [11.4, -3.76, 13.4], [2.09, -6.29, 13.35], [4.55, -2.72, 13.53], [0.0, -2.74, 13.76], [2.74, -7.99, 13.56], [5.64, -1.36, 13.56], [5.13, -6.1, 13.56], [4.48, -7.73, 13.66], [9.0, -2.37, 13.42], [11.38, -6.95, 13.23], [6.9, -6.32, 13.39], [4.04, -3.62, 14.9], [1.2, -2.48, 14.99], [1.62, -5.48, 14.86], [2.3, -3.84, 14.84], [11.57, -1.33, 15.0], [9.09, -4.84, 14.86], [-0.12, -5.26, 15.0], [10.9, -7.45, 14.83], [8.0, -6.23, 14.77], [8.4, -1.57, 14.85], [9.1, -7.65, 14.64], [4.75, -5.22, 15.0], [2.21, -1.04, 15.01], [6.65, -1.42, 14.98], [9.62, -4.02, 16.31], [12.44, -5.25, 16.35], [12.1, -2.23, 16.4], [11.39, -3.84, 16.3], [2.08, -6.3, 16.34], [4.55, -2.8, 16.37], [0.22, -2.4, 16.44], [2.81, -7.9, 16.42], [5.62, -1.41, 16.4], [5.29, -6.09, 16.39], [4.57, -7.71, 16.39], [8.88, -2.41, 16.32], [11.36, -6.64, 16.31], [7.06, -6.24, 16.29], [4.04, -3.64, 17.81], [1.23, -2.41, 17.86], [1.55, -5.44, 17.77], [2.27, -3.83, 17.79], [11.6, -1.38, 17.83], [9.11, -4.85, 17.76], [-0.22, -5.3, 17.79], [10.85, -7.5, 17.76], [8.05, -6.26, 17.74], [8.38, -1.58, 17.77], [9.09, -7.69, 17.72], [4.81, -5.23, 17.83], [2.29, -1.0, 17.86], [6.61, -1.42, 17.84], [9.62, -4.04, 19.24], [12.43, -5.27, 19.23], [12.09, -2.23, 19.28], [11.38, -3.85, 19.24], [2.06, -6.27, 19.21], [4.56, -2.8, 19.25], [0.22, -2.37, 19.28], [2.82, -7.86, 19.29], [5.62, -1.39, 19.29], [5.3, -6.08, 19.28], [4.57, -7.69, 19.31], [8.86, -2.45, 19.21], [11.36, -6.68, 19.21], [7.06, -6.24, 19.2], [4.05, -3.63, 20.7], [1.22, -2.36, 20.71], [1.55, -5.39, 20.63], [2.27, -3.78, 20.71], [11.57, -1.41, 20.73], [9.12, -4.9, 20.68], [-0.22, -5.27, 20.65], [10.85, -7.52, 20.65], [8.04, -6.29, 20.66], [8.37, -1.61, 20.67], [9.09, -7.71, 20.67], [4.79, -5.23, 20.72], [2.29, -8.68, 20.74], [6.61, -1.4, 20.73], [13.46, -2.75, 2.6], [12.56, -0.19, 2.68], [11.66, -5.28, 2.66], [2.55, -2.81, 2.68], [1.65, -0.21, 2.64], [0.72, -5.33, 2.7], [5.32, -2.8, 2.75], [4.38, -0.18, 2.68], [3.48, -5.36, 2.58], [8.04, -2.76, 2.73], [7.14, -7.83, 2.73], [6.22, -5.32, 2.6], [10.74, -2.71, 2.69], [9.82, -0.17, 2.69], [8.93, -5.29, 2.68], [12.55, -4.03, 4.91], [11.65, -1.47, 4.93], [10.74, -6.61, 4.93], [1.63, -4.06, 4.89], [0.72, -1.48, 4.9], [-0.19, -6.61, 4.9], [4.37, -4.07, 4.88], [3.45, -1.48, 4.9], [2.55, -6.63, 4.89], [7.12, -4.06, 4.92], [6.19, -1.48, 4.92], [5.27, -6.62, 4.88], [9.85, -4.04, 4.93], [8.92, -1.48, 4.93], [8.02, -6.61, 4.89], [11.63, -5.34, 7.17], [10.73, -2.76, 7.19], [9.84, -7.91, 7.16], [0.7, -5.34, 7.13], [-0.21, -2.78, 7.16], [12.53, -7.92, 7.17], [3.44, -5.34, 7.1], [2.52, -2.77, 7.11], [1.61, -7.92, 7.12], [6.2, -5.33, 7.12], [5.26, -2.76, 7.11], [4.36, -7.91, 7.1], [8.94, -5.34, 7.16], [8.02, -2.76, 7.15], [7.11, -7.91, 7.14], [10.73, -6.66, 9.48], [9.8, -4.05, 9.45], [8.87, -1.52, 9.45], [-0.23, -6.59, 9.38], [12.52, -4.04, 9.4], [11.6, -1.48, 9.49], [2.52, -6.61, 9.31], [1.64, -4.08, 9.36], [0.71, -1.48, 9.34], [5.26, -6.62, 9.3], [4.35, -4.05, 9.32], [3.43, -1.51, 9.33], [8.0, -6.68, 9.34], [7.06, -4.06, 9.3], [6.17, -1.5, 9.32], [8.78, -5.33, 11.43], [7.87, -2.71, 11.63], [12.55, -7.95, 11.67], [11.51, -5.49, 11.71], [1.59, -7.86, 11.45], [0.7, -5.39, 11.57], [0.06, -2.74, 11.52], [4.42, -7.89, 11.39], [3.4, -5.38, 11.58], [2.57, -2.71, 11.56], [7.03, -7.82, 11.59], [6.15, -5.3, 11.45], [5.28, -2.87, 11.54], [9.78, -8.08, 12.14]], "top_of_the_easiest_route_A": [[9.63, -4.1, 22.18], [-1.19, -5.26, 22.12], [12.06, -2.25, 22.22], [11.38, -3.87, 22.22], [2.11, -6.22, 22.03], [4.59, -2.75, 22.1], [0.18, -2.31, 22.12], [2.8, -7.81, 22.19], [5.65, -1.38, 22.23], [5.24, -6.07, 22.21], [4.56, -7.69, 22.33], [8.88, -2.52, 22.06], [11.42, -6.69, 22.07], [7.01, -6.26, 22.09], [4.11, -3.5, 23.59], [1.15, -2.23, 23.54], [1.59, -5.35, 23.43], [2.31, -3.69, 23.6], [11.53, -1.48, 23.74], [9.19, -5.05, 23.57], [-0.11, -5.2, 23.43], [10.86, -7.47, 23.51], [8.02, -6.38, 23.5], [8.47, -1.66, 23.51], [9.13, -7.75, 23.43], [4.64, -5.18, 23.58], [2.15, -8.51, 23.64], [6.74, -1.38, 23.62], [0.75, -1.39, 0.42], [13.55, -6.65, 0.54], [12.49, -4.07, 0.39], [3.42, -1.67, 0.67], [2.6, -6.6, 0.42], [1.51, -4.14, 0.4], [6.21, -1.46, 0.73], [5.22, -6.84, 0.3], [4.5, -4.03, 0.4], [8.9, -1.39, 0.49], [7.96, -6.63, 0.38], [7.21, -4.07, 0.36], [11.67, -1.36, 0.4], [10.69, -6.55, 0.6], [9.84, -3.82, 0.47], [9.53, -4.11, 13.4], [-0.51, -4.35, 13.61], [11.98, -2.05, 13.46], [11.36, -3.78, 13.37], [2.11, -6.28, 13.37], [4.45, -2.72, 13.52], [-0.01, -2.68, 13.77], [2.74, -7.99, 13.57], [5.58, -1.38, 13.59], [5.12, -6.1, 13.58], [4.47, -7.73, 13.65], [8.8, -2.53, 13.55], [11.17, -7.12, 13.12], [6.85, -6.36, 13.44], [4.01, -3.62, 14.91], [1.18, -2.46, 15.01], [1.62, -5.48, 14.88], [2.26, -3.84, 14.86], [11.49, -1.39, 14.98], [9.07, -4.94, 14.89], [-0.12, -5.25, 15.01], [10.75, -7.54, 14.78], [7.95, -6.3, 14.82], [8.32, -1.62, 14.91], [8.99, -7.72, 14.78], [4.72, -5.22, 15.01], [2.19, -1.03, 15.02], [6.57, -1.43, 15.01], [9.59, -4.07, 16.32], [12.4, -5.3, 16.33], [12.06, -2.26, 16.38], [11.36, -3.87, 16.29], [2.06, -6.3, 16.35], [4.5, -2.8, 16.39], [0.19, -2.4, 16.44], [2.78, -7.9, 16.43], [5.57, -1.41, 16.43], [5.26, -6.09, 16.42], [4.53, -7.7, 16.41], [8.83, -2.47, 16.36], [11.32, -6.69, 16.25], [7.01, -6.25, 16.33], [4.0, -3.64, 17.83], [1.19, -2.41, 17.86], [1.52, -5.44, 17.77], [2.23, -3.83, 17.8], [11.57, -1.4, 17.82], [9.1, -4.89, 17.78], [-0.26, -5.33, 17.78], [10.82, -7.52, 17.73], [8.02, -6.29, 17.76], [8.34, -1.61, 17.8], [9.06, -7.72, 17.74], [4.77, -5.23, 17.85], [2.26, -1.0, 17.87], [6.58, -1.43, 17.85], [9.6, -4.06, 19.24], [12.4, -5.28, 19.22], [12.07, -2.24, 19.28], [11.36, -3.86, 19.24], [2.03, -6.27, 19.22], [4.53, -2.8, 19.26], [0.2, -2.37, 19.29], [2.79, -7.86, 19.29], [5.6, -1.4, 19.3], [5.28, -6.08, 19.29], [4.55, -7.69, 19.32], [8.84, -2.47, 19.23], [11.35, -6.7, 19.19], [7.04, -6.25, 19.22], [4.03, -3.63, 20.71], [1.21, -2.36, 20.71], [1.54, -5.4, 20.63], [2.25, -3.78, 20.72], [11.56, -1.42, 20.73], [9.12, -4.91, 20.69], [-0.23, -5.27, 20.64], [10.84, -7.53, 20.65], [8.03, -6.29, 20.66], [8.36, -1.62, 20.67], [9.08, -7.72, 20.68], [4.78, -5.23, 20.73], [2.28, -8.68, 20.75], [6.6, -1.41, 20.73], [13.47, -2.74, 2.6], [12.57, -0.18, 2.67], [11.67, -5.27, 2.66], [2.57, -2.81, 2.68], [1.66, -0.2, 2.64], [0.74, -5.32, 2.7], [5.34, -2.79, 2.74], [4.4, -0.17, 2.68], [3.5, -5.36, 2.57], [8.06, -2.75, 2.73], [7.15, -7.82, 2.72], [6.24, -5.32, 2.6], [10.76, -2.71, 2.68], [9.84, -0.16, 2.69], [8.94, -5.28, 2.68], [12.58, -4.01, 4.91], [11.67, -1.46, 4.92], [10.77, -6.59, 4.91], [1.67, -4.05, 4.88], [0.76, -1.47, 4.88], [-0.16, -6.6, 4.88], [4.41, -4.05, 4.88], [3.48, -1.46, 4.89], [2.59, -6.61, 4.89], [7.14, -4.04, 4.91], [6.23, -1.46, 4.92], [5.3, -6.6, 4.88], [9.87, -4.02, 4.93], [8.95, -1.46, 4.92], [8.06, -6.58, 4.91], [11.67, -5.3, 7.14], [10.76, -2.75, 7.18], [9.88, -7.87, 7.14], [0.77, -5.32, 7.1], [-0.13, -2.75, 7.12], [12.61, -7.88, 7.11], [3.5, -5.32, 7.1], [2.59, -2.75, 7.11], [1.68, -7.89, 7.11], [6.24, -5.31, 7.11], [5.3, -2.73, 7.1], [4.41, -7.89, 7.11], [8.98, -5.29, 7.16], [8.06, -2.74, 7.15], [7.13, -7.88, 7.13], [10.74, -6.62, 9.37], [10.58, -3.04, 10.7], [8.93, -1.48, 9.4], [-0.15, -6.54, 9.37], [12.66, -4.01, 9.35], [11.77, -1.35, 9.31], [2.59, -6.58, 9.31], [1.72, -4.05, 9.36], [0.82, -1.44, 9.31], [5.32, -6.58, 9.33], [4.41, -4.02, 9.32], [3.51, -1.48, 9.35], [8.0, -6.67, 9.3], [7.09, -4.01, 9.28], [6.23, -1.45, 9.36], [9.83, -7.84, 11.57], [8.98, -4.92, 11.0], [7.95, -2.6, 11.72], [12.55, -8.07, 11.59], [1.64, -7.86, 11.44], [0.8, -5.38, 11.59], [0.1, -2.72, 11.5], [4.48, -7.86, 11.4], [3.48, -5.35, 11.58], [2.66, -2.67, 11.6], [7.25, -7.71, 11.64], [6.25, -5.26, 11.49], [5.35, -2.86, 11.57], [11.59, -5.45, 11.85]]}, "notes_on_the_results": {"doubts": ["For Zr in place of Mo, with one Mo vacancy, at the interface: in this narrow cell it can travel through its periodic image, by a closed row of displaced atoms or by leaving a part of itself behind, which is no lone defect's route. Such forms, and the hops whose proposed paths do so, were set aside. ", "For Zr as an interstitial, or on a site beside an interstitial Mo atom, at the interface: its highest hop along [-111] moves 3 atoms at once, by 7.3 Å in all, in a cell only 7.7 Å wide, so its barrier may depend on that width.", "For Zr as an interstitial, or on a site beside an interstitial Mo atom, at the interface: its highest hop along [1-12] moves 3 atoms at once, by 9.6 Å in all, in a cell only 7.7 Å wide, so its barrier may depend on that width."]}, "run_times": ["search for forms and paths on the learned potential PET-MAD, 36 runs (127 to 203 atoms): 2 to 4,004 s each on 8 vCPUs (AMD EPYC, AMD EPYC 9755, Intel Xeon).", "search for forms and paths on the learned potential PET-MAD, 4 runs (201 to 203 atoms): 127 to 14,904 s each on 16 vCPUs (AMD EPYC).", "force constants on the learned potential PET-MAD, from which DFT's optimiser starts, 34 runs (201 to 203 atoms): 49 to 744 s each on 8 vCPUs (AMD EPYC, Intel Xeon).", "r²SCAN relaxations of forms, paths and saddles in the DFT code, 42 runs (201 to 203 atoms): 11 to 439 s each on one H100.", "r²SCAN single point, with a search for lower electronic states, in the DFT code, 20 runs (127 to 203 atoms): 36 to 70 s each on one H100.", "PBEsol stresses of the perfect crystal, for its lattice, in the DFT code (1 atoms): 5 s on 16 vCPUs (AMD EPYC).", "PBEsol single point, with a search for lower electronic states, in the DFT code, 9 runs (127 to 203 atoms): 25 to 33 s each on one H100.", "RPBE stresses of the perfect crystal, for its lattice, in the DFT code (1 atoms): 4 s on 16 vCPUs (AMD EPYC).", "RPBE single point, with a search for lower electronic states, in the DFT code, 9 runs (127 to 203 atoms): 19 to 35 s each on one H100.", "r²SCAN single point, with a search for lower electronic states, in the DFT code (202 atoms): 45 s on one H200.", "PBEsol single point, with a search for lower electronic states, in the DFT code (202 atoms): 24 s on one H200.", "RPBE single point, with a search for lower electronic states, in the DFT code (202 atoms): 27 s on one H200.", "r²SCAN relaxations of forms, paths and saddles in the DFT code, 5 runs (127 to 128 atoms): 522 to 2,271 s each on 8 vCPUs (AMD EPYC 9755).", "r²SCAN single point, with a search for lower electronic states, in the DFT code (128 atoms): 387 s on 16 vCPUs (AMD EPYC).", "PBEsol single point, with a search for lower electronic states, in the DFT code (128 atoms): 217 s on 16 vCPUs (AMD EPYC).", "RPBE single point, with a search for lower electronic states, in the DFT code (128 atoms): 160 s on 16 vCPUs (AMD EPYC)."]}